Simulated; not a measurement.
{"formula": "Sc4CoRh2Au", "space_group": "R-3m", "property": "electric field gradients and quadrupole couplings", "method": {"name": "r²SCAN", "program": "dft", "known_error": "These runs use the DFT code's usual PAW data, as the ground state did."}, "notes": ["The gradients are for atoms at rest. Vzz is the tensor's principal value of largest size. A coupling is the size of eQVzz/h, for the isotope's tabulated quadrupole moment Q (Stone, IAEA, INDC(NDS)-0833, 2021). A site's number counts its element's sites in the structure's order.", "Spin–orbit coupling is left out, which can move the gradients at and beside Au. In our tests it moved some heavy elements' by next to nothing, and Bi's in Bi₂Se₃ by over half.", "The gradients are those of the magnetic state, whose order, uneven filling of the orbitals or slight distortion can give a site a gradient or an asymmetry that the structure's symmetry forbids. Where it makes a site's atoms differ, the largest is given. An NQR line leaves out the hyperfine field of that order, which would split it.", "The remaining notes are on the crystal's structure and ground state.", "r²SCAN puts the magnetic metals Cr, Fe and Co too low in energy beside many of their compounds, so one that has been made can seem unstable, most of all where that element is among its competing phases.", "r²SCAN can give a metal moments that are too large, or that the real one lacks, and can choose the wrong order."], "caution": "Some of these results are doubtful; see the notes after them.", "structure": {"cell": {"a": 4.597, "c": 22.47}, "sites": [["Sc", "6c", 0, 0, 0.1211], ["Sc", "6c", 0, 0, 0.3715], ["Co", "3a", 0, 0, 0], ["Rh", "6c", 0, 0, 0.2503], ["Au", "3b", 0, 0, 0.5]], "relaxed_in": "r²SCAN", "starting_structure": "a calculated one from the Alexandria database"}, "values": {"sites": {"Sc1": {"Vzz_1e21_V_per_m2": 0.65, "asymmetry": 0.0, "isotope": "45Sc", "quadrupole_coupling_size_MHz": 3.44, "highest_NQR_line_MHz": 0.736}, "Sc2": {"Vzz_1e21_V_per_m2": -0.58, "asymmetry": 0.0, "isotope": "45Sc", "quadrupole_coupling_size_MHz": 3.08, "highest_NQR_line_MHz": 0.66}, "Co": {"Vzz_1e21_V_per_m2": 0.62, "asymmetry": 0.0, "isotope": "59Co", "quadrupole_coupling_size_MHz": 6.33, "highest_NQR_line_MHz": 1.36}, "Rh": {"Vzz_1e21_V_per_m2": 0.55, "asymmetry": 0.0}, "Au": {"Vzz_1e21_V_per_m2": -1.5, "asymmetry": 0.0, "Vzz_axis": "along c (towards a neighbouring Sc)", "isotope": "197Au", "quadrupole_coupling_size_MHz": 19.8, "highest_NQR_line_MHz": 9.89}}}, "ground_state": {"method": "r²SCAN", "program": "dft", "energy_above_hull_meV_per_atom": 56, "magnetic_order": "antiferromagnetic", "kind_of_order_is_decided_in_this_method": false}, "notes_on_the_results": {"notes": ["By Löwdin's projections in the DFT code, Au's d orbitals hold 9.55 electrons, and dxy + dx²−y² − (dxz + dyz)/2 − dz² is 0.00, with z along the axis of Vzz. These counts move charge from anions to cations, so they compare only between sites with like neighbours, and to about 0.03 electron. A positive imbalance makes Vzz more positive, but uneven p orbitals, which aren't counted, often outweigh it.", "The gradient at Au is less sure than the known error says. Those of linear gold(I) were 11 to 38% too small, and those of square-planar gold(III) up to 1.9 mm/s off, most of all where the measured one is near zero.", "At Sc1, Sc2, Co and Rh, a coarser mesh of k-points may change the gradient by up to a quarter, or by 0.04 × 10²¹ V/m² where it is small.", "The remaining notes are on the crystal's structure and ground state.", "The magnetic order is undecided, since the lowest states are too close to rank with confidence."]}, "run_times": {"this_property": ["r²SCAN single point with electric field gradients (16 atoms, 784 k-points, spin-polarised): 2.6 min on 16 vCPUs (Intel Xeon).", "r²SCAN single point with electric field gradients on a coarser k-mesh as a check (16 atoms, 432 k-points, spin-polarised): 53 s on 16 vCPUs (Intel Xeon).", "r²SCAN single point (16 atoms, 432 k-points, spin-polarised): 37 s on 16 vCPUs (AMD EPYC).", "Together these used 66 vCPU-minutes."]}}